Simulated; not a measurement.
{"formula": "Ca5Se4S", "space_group": "Immm", "property": "surface energy and band edges", "of": {"face": "(0 1 0)", "termination": "Ca5Se4S, with Ca5Se4S at 2.93 Å beneath it as cut"}, "method": {"name": "r²SCAN+rVV10 on a slab, with HSE06 for the band edges that are marked so", "program": "dft", "known_error": "In our tests on ten faces, ionisation energies were on average 0.4 eV off in HSE06 and 0.8 in r²SCAN, and up to 1.1 and 1.7 too low (MgO), and seven faces' affinities 0.3 and 0.4 eV off on average, and up to 0.9 and 1.2; the surface energy is untested."}, "notes": ["The cut breaks 9.3 Ca–Se (2.93 Å) and 2.3 Ca–S (2.93 Å) bonds per nm², for the two new faces together.", "The slab is bare and stoichiometric. A learned potential (PET-OMat) chose its cut and starting positions, from which r²SCAN+rVV10 relaxed it, with its middle held. A reconstruction may have been missed.", "The remaining notes are on the crystal's structure and ground state.", "The gap in r²SCAN+rVV10 is typically 20 to 30% too narrow, by our tests."], "values": {"surface_energy_J_per_m2": 0.57, "ionisation_energy_eV": 4.93, "electron_affinity_eV": 2.47, "ionisation_energy_hse06_eV": 5.18, "electron_affinity_hse06_eV": 2.19, "gap_at_face_eV": 2.46, "tensile_surface_stress_averaged_over_directions_N_per_m": 1.0, "outer_atoms_move_out_from_slab_middle_A": {"Ca": -0.08, "Se": 0.07, "S": -0.06}}, "structure": {"cell": {"a": 4.141, "b": 5.866, "c": 20.731}, "sites": [["Ca", "2a", 0, 0, 0], ["Ca", "4i", 0, 0, 0.2008], ["Ca", "4i", 0, 0, 0.4041], ["Se", "4j", 0.5, 0, 0.0995], ["Se", "4j", 0.5, 0, 0.3017], ["S", "2d", 0.5, 0, 0.5]], "relaxed_in": "r²SCAN+rVV10", "starting_structure": "a calculated one from the Alexandria database", "slab": {"atoms": 60, "thickness_A": 17.6, "surface_cell": {"a": 4.14, "b": 20.73, "gamma": 90.0}}}, "ground_state": {"method": "r²SCAN+rVV10", "program": "dft", "energy_above_hull_meV_per_atom": 6, "magnetic_order": "none"}, "run_times": {"this_property": ["The learned potential PET-OMat, first guess at the structure, which DFT may not use (10 atoms): 12 s on 4 vCPUs (AMD EPYC).", "The learned potential PET-OMat, screening and relaxations of candidate slabs, 3 runs (at most 128 atoms): from 27 s (1 face) to 3.0 min (14 faces) on 16 vCPUs (AMD EPYC), summing to 3.9 min.", "r²SCAN+rVV10 relaxation in a fixed cell, 10 runs (cell with vacuum): from 24 s (40 atoms, 4 k-points, 4 steps) to 1.9 min (60 atoms, 6 k-points, 5 steps) on 16 vCPUs, summing to 8.6 min.", "r²SCAN+rVV10 single point, 16 runs: from 11 s (40 atoms, 6 k-points, cell with vacuum) to 1.7 min (60 atoms, 8 k-points, cell with vacuum) on 16 vCPUs, summing to 11 min.", "r²SCAN+rVV10 single point, 4 runs: from 13 s (10 atoms, 45 k-points) to 47 s (40 atoms, 3 k-points, cell with vacuum) on 4 vCPUs (Intel Xeon), summing to 2.4 min.", "r²SCAN+rVV10 single point with band energies, 5 runs (60 atoms, cell with vacuum): from 82 s (5 k-points, bands at 15 k-points) to 5.1 min (12 k-points, bands at 22 k-points) on 16 vCPUs (Intel Xeon), summing to 16 min.", "r²SCAN+rVV10 single point with band energies, 2 runs (10 atoms, bands at 1 k-point): 9 s (25 k-points) and 12 s (48 k-points) on 4 vCPUs (Intel Xeon).", "HSE06 single point with band energies (10 atoms, 48 k-points, bands at 1 k-point): 33 s on 16 vCPUs (AMD EPYC).", "HSE06 single point, 5 runs (40 atoms, cell with vacuum): from 30 s (3 k-points) to 2.9 min (6 k-points) on 16 vCPUs, summing to 10 min.", "Together these used 14 vCPU-hours.", "These runs were for 5 cuts of its faces together."]}}